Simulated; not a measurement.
{"formula": "Li2FeI4", "space_group": "P-42m", "property": "relaxed structure and formation energy", "method": {"name": "r²SCAN+U+rVV10 (U = 2.5 eV on Fe)", "program": "our DFT code", "known_error": "On oxides and halides with a U in our tests, it missed measured formation enthalpies by 0.03 eV per atom and volumes by 2% on average. Its competing phases and elements may have used any of our builds. Put on one zero, their energies agreed within 0.13 meV per atom in nine of ten, but about one magnetic run in fifty ended in another state."}, "notes": ["A learned potential took the relaxation's first steps, and DFT finished it. No distortion of lower symmetry was looked for, except any that an order of spins or orbitals brings, so the crystal may be unstable against one.", "The values with spin–orbit coupling rest on a further run, with no atom moved and the spins started along c. All the others leave it out. In our tests on six compounds, our DFT code and VASP differed by 0.01 eV per atom on average in the coupling's effect on the formation energy.", "The hull is built from a list of measured and predicted phases of these elements, in the same method. Most of those were relaxed by a learned potential and then loosely by DFT, which in a few left the potential's cell as it was.", "The energies of the metals with a U, and of O₂, F₂ and Cl₂, each have a shift that is fitted to measured formation enthalpies.", "The formation energy is relative to bcc Li, Fe's fitted energy and solid I₂.", "Its gap is called direct or indirect in the zone of the magnetic cell, which is twice as large as the crystal's primitive cell and folds its bands.", "In our tests on five chlorides and bromides, the gap in r²SCAN with a U was up to 1.5 eV too narrow.", "With spin–orbit coupling a gap in r²SCAN+U+rVV10 is usually too narrow, so it needn't be nearer the real one than the gap without.", "r²SCAN+U+rVV10 can choose the wrong magnetic order, or give one to a crystal that really has none."], "caution": "Some of these results are doubtful; see the notes after them.", "values": {"formation_energy_eV_per_atom": -0.935, "energy_above_hull_meV_per_atom": 30, "band_gap_eV": 2.71, "gap_is_direct": false, "least_direct_gap_eV": 2.76, "density_g_per_cm3": 3.97, "volume_Å3_per_atom": 34.47, "magnetic_order": "antiferromagnetic", "kind_of_order_is_decided_in_this_method": true, "net_moment_μB_per_formula_unit": 0.0, "formation_energy_with_spin_orbit_eV_per_atom": -0.919, "band_gap_with_spin_orbit_eV": 2.55, "dimensions_of_bonding": 3, "is_polar": false, "nearest_neighbours_Å": {"Fe–I": 2.67, "Li–I": 2.74}, "neighbours": {"Li": "4 I at 2.74 Å [LiI₄ tetrahedron]", "Fe": "4 I at 2.67 Å [FeI₄ tetrahedron]", "I": "1 Fe at 2.67 Å and 2 Li at 2.74 Å"}, "lowest_mixture_of_other_formulas": [{"formula": "LiI", "space_group": "Fm-3m", "share_of_atoms": 0.571, "formation_energy_eV_per_atom": -1.365, "structure_is_from": "the Materials Project"}, {"formula": "FeI2", "space_group": "C2/m", "share_of_atoms": 0.429, "formation_energy_eV_per_atom": -0.431, "structure_is_from": "the Materials Project"}], "energy_above_that_mixture_meV_per_atom": 30}, "structure": {"cell": {"a": 6.256, "c": 6.164}, "sites": [["Li", "2e", 0.5, 0, 0], ["Fe", "1b", 0.5, 0.5, 0.5], ["I", "4n", 0.2476, 0.2476, 0.2621]], "relaxed_in": "r²SCAN+U+rVV10 (U = 2.5 eV on Fe)", "before_relaxation": {"source": "a calculated one, made by putting other elements into a structure from the Materials Project or the Crystallography Open Database and relaxing it with the learned potential PET-OMat", "space_group": "P-42m", "cell": {"a": 6.463, "c": 6.087}, "sites": [["Li", "2e", 0.5, 0, 0], ["Fe", "1b", 0.5, 0.5, 0.5], ["I", "4n", 0.2568, 0.2568, 0.2642]]}}, "notes_on_the_results": {"notes": ["Through its 4 I, Li shares corners with 4 Li (Li–I–Li 108°) and 4 Fe. Through its 4 I, Fe shares corners with 8 Li.", "Another structure of this formula, one built by analogy in space group P2_1, lies 32 meV per atom above the crystal.", "Occupations of the d shells' natural orbitals, out of 1 for each spin, with U = 2.5 eV on Fe: Fe, majority 1.00 × 5 and minority 0.99, 0.10 × 2, 0.07, 0.05.", "The electrons with a U may settle in several states, and this is the lowest that a search found in this cell."]}, "run_times": {"relaxation_and_ground_state": ["Our DFT code, r²SCAN+U+rVV10 single point, 10 runs (spin-polarised): from 7 s (7 atoms, 36 k-points, light settings) to 42 s (14 atoms, 96 k-points) on 4 vCPUs, summing to 2.6 min.", "Our DFT code, r²SCAN+U+rVV10 search for the lowest filling of the orbitals, 2 runs (spin-polarised, light settings): 12 s (14 atoms, 8 k-points) and 15 s (7 atoms, 3×3×3 k-mesh) on 4 vCPUs (AMD EPYC).", "Our DFT code, r²SCAN+U+rVV10 relaxation (7 atoms, 36 k-points, spin-polarised, 6 steps): 16 s on 4 vCPUs (AMD EPYC 9R45).", "Our DFT code, r²SCAN+U+rVV10 single point (7 atoms, 36 k-points, light settings): 12 s on 4 vCPUs (AMD EPYC 9R45).", "Our DFT code, r²SCAN+U+rVV10 single point, 7 runs (spin-polarised, light settings): from 13 s (7 atoms, 48 k-points) to 37 s (14 atoms, 32 k-points) on 4 vCPUs (Intel Xeon), summing to 2.9 min.", "Our DFT code, r²SCAN+U+rVV10 single point with band energies (14 atoms, 96 k-points, bands at 48 k-points, spin-polarised): 4 s on one H100 GPU.", "Our DFT code, r²SCAN+U+rVV10 single point with band energies (14 atoms, 96 k-points, bands at 30 k-points, spin-polarised): 28 s on 16 vCPUs (AMD EPYC).", "Our DFT code, r²SCAN+U+rVV10 single point with band energies (14 atoms, 96 k-points, bands at 7 k-points, spin-polarised): 72 s on 4 vCPUs (Intel Xeon Platinum 8488C).", "Our DFT code, r²SCAN+U+rVV10 single point with band energies (14 atoms, 18 k-points, bands at 12 k-points, spin-polarised): 15 s on 16 vCPUs (Intel Xeon).", "Our DFT code, r²SCAN+U+rVV10+SOC single point with band energies, 2 runs (14 atoms, 18 k-points): 1.8 min (bands at 12 k-points) and 12 min (with a search for the band edges over many further k-points) on 16 vCPUs (AMD EPYC).", "Together these used 4.5 vCPU-hours and 4 s of an H100."]}}